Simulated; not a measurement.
{"formula": "Ca12Co7FeO24", "space_group": "P2", "property": "electric field gradients and quadrupole couplings", "method": {"name": "r²SCAN+U (U = 2.3 eV on Co and 2.5 eV on Fe)", "program": "dft", "known_error": "In our tests on 74 crystals, none a known magnet or with a U, 83 quadrupole couplings lay typically 10% from the measured ones, but small ones can be far off, and in four salts with nearly degenerate d orbitals Fe's Mössbauer splittings were mostly 1.6 to 3 times too large."}, "notes": ["The gradients are for atoms at rest. Vzz is the tensor's principal value of largest size. A coupling is the size of eQVzz/h, for the isotope's tabulated quadrupole moment Q (Stone, IAEA, INDC(NDS)-0833, 2021). A site's number counts its element's sites in the structure's order.", "The gradients are those of the magnetic state, whose order, uneven filling of the orbitals or slight distortion can give a site a gradient or an asymmetry that the structure's symmetry forbids. Where it makes a site's atoms differ, the largest is given. An NQR line leaves out the hyperfine field of that order, which would split it.", "The remaining notes are on the crystal's structure and ground state.", "In our tests on oxides, the gap in r²SCAN with a U missed measured ones by 0.5 eV on average, and was about as often too wide as too narrow.", "r²SCAN+U can choose the wrong magnetic order, or give one to a crystal that really has none."], "caution": "Some of these results are doubtful; see the notes after them.", "structure": {"cell": {"a": 6.254, "b": 9.066, "c": 8.692, "beta": 93.52}, "sites": [["Ca", "1a", 0, 0, 0], ["Ca", "1b", 0, 0.5006, 0.5], ["Ca", "1c", 0.5, 0.7674, 0], ["Ca", "1d", 0.5, 0.2652, 0.5], ["Ca", "2e", 0.1295, 0.8167, 0.6866], ["Ca", "2e", 0.1312, 0.3162, 0.1881], ["Ca", "2e", 0.3685, 0.9505, 0.3123], ["Ca", "2e", 0.369, 0.4502, 0.8137], ["Co", "1a", 0, 0.6277, 0], ["Co", "1b", 0, 0.1279, 0.5], ["Co", "1c", 0.5, 0.1392, 0], ["Co", "2e", 0.25, 0.1338, 0.7501], ["Co", "2e", 0.249, 0.6341, 0.25], ["Fe", "1d", 0.5, 0.635, 0.5], ["O", "2e", 0.0406, 0.5685, 0.7725], ["O", "2e", 0.0404, 0.0694, 0.2718], ["O", "2e", 0.1591, 0.2975, 0.6248], ["O", "2e", 0.1588, 0.797, 0.1245], ["O", "2e", 0.2168, 0.2327, 0.9417], ["O", "2e", 0.2123, 0.7335, 0.4411], ["O", "2e", 0.2845, 0.5352, 0.0585], ["O", "2e", 0.2833, 0.0353, 0.5584], ["O", "2e", 0.343, 0.4697, 0.3752], ["O", "2e", 0.3411, 0.9702, 0.8753], ["O", "2e", 0.4597, 0.1981, 0.228], ["O", "2e", 0.4599, 0.6997, 0.7245]], "relaxed_in": "r²SCAN+U (U = 2.3 eV on Co and 2.5 eV on Fe)", "starting_structure": "a calculated one from the Materials Project"}, "values": {"sites": {"Ca1": {"Vzz_1e21_V_per_m2": 1.6, "asymmetry": 0.56, "isotope": "43Ca", "quadrupole_coupling_size_MHz": 1.58, "highest_NQR_line_MHz": 0.327}, "Ca2": {"Vzz_1e21_V_per_m2": 1.73, "asymmetry": 0.14, "isotope": "43Ca", "quadrupole_coupling_size_MHz": 1.71, "highest_NQR_line_MHz": 0.366}, "Ca3": {"Vzz_1e21_V_per_m2": 1.62, "asymmetry": 0.36, "isotope": "43Ca", "quadrupole_coupling_size_MHz": 1.59, "highest_NQR_line_MHz": 0.337}, "Ca4": {"Vzz_1e21_V_per_m2": 1.68, "asymmetry": 0.52, "isotope": "43Ca", "quadrupole_coupling_size_MHz": 1.66, "highest_NQR_line_MHz": 0.346}, "Ca5": {"Vzz_1e21_V_per_m2": 1.81, "asymmetry": 0.09, "isotope": "43Ca", "quadrupole_coupling_size_MHz": 1.78, "highest_NQR_line_MHz": 0.382}, "Ca6": {"Vzz_1e21_V_per_m2": 1.97, "asymmetry": 0.09, "isotope": "43Ca", "quadrupole_coupling_size_MHz": 1.95, "highest_NQR_line_MHz": 0.417}, "Ca7": {"Vzz_1e21_V_per_m2": 2.02, "asymmetry": 0.08, "isotope": "43Ca", "quadrupole_coupling_size_MHz": 1.99, "highest_NQR_line_MHz": 0.427}, "Ca8": {"Vzz_1e21_V_per_m2": 1.87, "asymmetry": 0.15, "isotope": "43Ca", "quadrupole_coupling_size_MHz": 1.84, "highest_NQR_line_MHz": 0.394}, "Co1": {"Vzz_1e21_V_per_m2": 13.8, "asymmetry": 0.1, "Vzz_axis": "at 35° to its shortest bond (to O)", "isotope": "59Co", "quadrupole_coupling_size_MHz": 140, "highest_NQR_line_MHz": 30.0}, "Co2": {"Vzz_1e21_V_per_m2": 13.7, "asymmetry": 0.1, "Vzz_axis": "at 35° to its shortest bond (to O)", "isotope": "59Co", "quadrupole_coupling_size_MHz": 139, "highest_NQR_line_MHz": 29.7}, "Co3": {"Vzz_1e21_V_per_m2": 13.8, "asymmetry": 0.08, "Vzz_axis": "at 35° to its shortest bond (to O)", "isotope": "59Co", "quadrupole_coupling_size_MHz": 140, "highest_NQR_line_MHz": 30.0}, "Co4": {"Vzz_1e21_V_per_m2": 2.04, "asymmetry": 0.25, "Vzz_axis": "at 67° to its shortest bond (to O)", "isotope": "59Co", "quadrupole_coupling_size_MHz": 20.7, "highest_NQR_line_MHz": 4.41}, "Co5": {"Vzz_1e21_V_per_m2": 1.57, "asymmetry": 0.26, "Vzz_axis": "at 61° to its shortest bond (to O)", "isotope": "59Co", "quadrupole_coupling_size_MHz": 15.9, "highest_NQR_line_MHz": 3.39}, "Fe": {"Vzz_1e21_V_per_m2": -6.49, "asymmetry": 0.0}, "O1": {"Vzz_1e21_V_per_m2": -5.71, "asymmetry": 0.64, "isotope": "17O", "quadrupole_coupling_size_MHz": 3.53, "highest_NQR_line_MHz": 0.992}, "O2": {"Vzz_1e21_V_per_m2": -5.73, "asymmetry": 0.63, "isotope": "17O", "quadrupole_coupling_size_MHz": 3.55, "highest_NQR_line_MHz": 0.998}, "O3": {"Vzz_1e21_V_per_m2": -6.26, "asymmetry": 0.46, "isotope": "17O", "quadrupole_coupling_size_MHz": 3.87, "highest_NQR_line_MHz": 1.12}, "O4": {"Vzz_1e21_V_per_m2": -6.31, "asymmetry": 0.47, "isotope": "17O", "quadrupole_coupling_size_MHz": 3.9, "highest_NQR_line_MHz": 1.13}, "O5": {"Vzz_1e21_V_per_m2": -5.44, "asymmetry": 0.45, "isotope": "17O", "quadrupole_coupling_size_MHz": 3.36, "highest_NQR_line_MHz": 0.973}, "O6": {"Vzz_1e21_V_per_m2": 4.74, "asymmetry": 0.98, "isotope": "17O", "quadrupole_coupling_size_MHz": 2.93, "highest_NQR_line_MHz": 0.779}, "O7": {"Vzz_1e21_V_per_m2": -5.34, "asymmetry": 0.41, "isotope": "17O", "quadrupole_coupling_size_MHz": 3.3, "highest_NQR_line_MHz": 0.962}, "O8": {"Vzz_1e21_V_per_m2": -5.5, "asymmetry": 0.44, "isotope": "17O", "quadrupole_coupling_size_MHz": 3.41, "highest_NQR_line_MHz": 0.987}, "O9": {"Vzz_1e21_V_per_m2": -4.55, "asymmetry": 0.95, "isotope": "17O", "quadrupole_coupling_size_MHz": 2.82, "highest_NQR_line_MHz": 0.751}, "O10": {"Vzz_1e21_V_per_m2": -6.27, "asymmetry": 0.47, "isotope": "17O", "quadrupole_coupling_size_MHz": 3.88, "highest_NQR_line_MHz": 1.12}, "O11": {"Vzz_1e21_V_per_m2": -5.67, "asymmetry": 0.65, "isotope": "17O", "quadrupole_coupling_size_MHz": 3.51, "highest_NQR_line_MHz": 0.983}, "O12": {"Vzz_1e21_V_per_m2": -4.62, "asymmetry": 0.96, "isotope": "17O", "quadrupole_coupling_size_MHz": 2.86, "highest_NQR_line_MHz": 0.761}}}, "ground_state": {"method": "r²SCAN+U", "program": "dft", "energy_above_hull_meV_per_atom": 21, "magnetic_order": "ferrimagnetic", "kind_of_order_is_decided_in_this_method": false}, "notes_on_the_results": {"notes": ["By Löwdin's projections, Co1's d orbitals hold 6.96 electrons, and dxy + dx²−y² − (dxz + dyz)/2 − dz² is +0.60, with z along the axis of Vzz; Co2's d orbitals hold 6.96 electrons, and dxy + dx²−y² − (dxz + dyz)/2 − dz² is +0.60, with z along the axis of Vzz; Co3's d orbitals hold 6.96 electrons, and dxy + dx²−y² − (dxz + dyz)/2 − dz² is +0.61, with z along the axis of Vzz. These counts move charge from anions to cations, so they compare only between sites with like neighbours, and to about 0.03 electron. A positive imbalance makes Vzz more positive, but uneven p orbitals, which aren't counted, often outweigh it.", "Where the asymmetry is near 1, Vzz's sign and axis say little.", "The remaining notes are on the crystal's structure and ground state.", "The magnetic order is undecided, since the lowest states are too close to rank with confidence.", "The gap depends on the order: in r²SCAN+U and on the same k-points, another state, with opposed spins and no net moment, has a gap that is 0.07 eV wider.", "The electrons with a U may settle in several states, and this is the lowest that a search found in this cell."]}, "run_times": {"this_property": ["r²SCAN+U single point with electric field gradients (44 atoms, 72 k-points, spin-polarised): 3.7 min on 16 vCPUs (AMD EPYC).", "r²SCAN+U single point (44 atoms, 72 k-points, spin-polarised): 2.9 min on 16 vCPUs (AMD EPYC).", "Together these used 1.8 vCPU-hours."]}}